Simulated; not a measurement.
{"formula": "Cs5Br4Cl", "space_group": "I4/mmm", "property": "effective masses", "method": {"name": "r²SCAN+rVV10 without spin–orbit coupling or phonons, as the bare bands' conductivity masses, averaged over each edge's carriers at 300 K", "program": "The DFT code and BoltzTraP2 26.3.1", "known_error": "In our tests against HSE06 with spin–orbit coupling, r²SCAN's mean masses were 8% off for the electrons of 12 semiconductors and 13% off for the holes of nine, which were mostly too light."}, "notes": ["A carrier's mass is the harmonic mean over directions.", "The distance to the next band is the least at one k-point, among the states within 0.1 eV of the edge.", "Spin–orbit coupling splits a degenerate valence top, and can make the holes' density-of-states mass lighter.", "Coordinates of k are in the reciprocal axes of the conventional cell.", "The remaining notes are on the crystal's structure and ground state.", "The gap of a halide in r²SCAN+rVV10 is typically 25 to 35% too narrow, by our tests."], "structure": {"cell": {"a": 5.07, "c": 35.805}, "sites": [["Cs", "2a", 0, 0, 0], ["Cs", "4e", 0, 0, 0.2001], ["Cs", "4e", 0, 0, 0.4026], ["Br", "4e", 0, 0, 0.0996], ["Br", "4e", 0, 0, 0.3012], ["Cl", "2b", 0, 0, 0.5]], "relaxed_in": "r²SCAN+rVV10", "starting_structure": "a calculated one from the Alexandria database"}, "values": {"electron_mass_mₑ": 0.39, "electron_masses_by_direction_mₑ": {"in the ab plane": 0.39, "along c": 0.4}, "electron_density_of_states_mass_mₑ": 0.39, "effective_density_of_conduction_states_at_300_K_per_cm3": 6.1e+18, "conduction_bottom_at": "Γ", "distance_to_the_next_conduction_band_eV": 0.34, "hole_mass_mₑ": 2.6, "hole_masses_by_direction_mₑ": {"in the ab plane": 1.8, "along c": 34}, "hole_density_of_states_mass_mₑ": 12, "effective_density_of_valence_states_at_300_K_per_cm3": 1.1e+21, "valence_top_at": "zone-boundary point k = (0, 0, 1)", "distance_to_the_next_valence_band_eV": 0.0}, "ground_state": {"method": "r²SCAN+rVV10", "program": "dft", "energy_above_hull_meV_per_atom": 45, "magnetic_order": "none"}, "notes_on_the_results": {"notes": ["The valence band comes within 0.02 eV of its top at Γ too.", "Four bands meet at the valence top, to within 5 meV."]}, "run_times": {"this_property": ["r²SCAN+rVV10 single point with band energies, 2 runs (10 atoms, 25 k-points): 8 s (bands at 1 k-point) and 13 s (bands at 21 k-points) on 4 vCPUs (Intel Xeon).", "r²SCAN+rVV10 single point with band energies, 5 runs (10 atoms, 25 k-points): from 8 s (bands at 44 k-points) to 24 s (bands at 320 k-points) on 16 vCPUs (Intel Xeon), summing to 83 s.", "BoltzTraP2, band interpolation and Boltzmann transport (10 atoms, 17 bands, 394 irreducible k-points): 9 s on 4 vCPUs (AMD EPYC).", "Together these used 24 vCPU-minutes."]}}